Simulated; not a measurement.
{"formula": "SrTe3O8", "space_group": "P4_2/m", "property": "point defect", "of": {"defect": "interstitial H"}, "method": {"name": "r²SCAN supercell at one k-point, searched from several starting structures in PBEsol, corrected for its size, and set against HSE06's band edges", "program": "VASP 6.6.1, with our DFT code for the band edges and the permittivity, and pydefect 0.10.1 for the correction"}, "notes": ["Charges from +1 to −1 were calculated, in a supercell of 48 atoms whose images lie 9.6 Å apart. There, at one mean-value k-point, away from Γ, VASP relaxed 13 defect structures with PBEsol, and then, with r²SCAN, the best at each charge that the defect held. A relaxation stops, often at its first step in the second functional, once it is predicted to gain under 4 meV more in the first or 8 meV in the second, and that gain is counted. One that runs out of steps may have up to 50 meV left. The size correction (after Kumagai and Oba) uses a static permittivity of 19 to 30 by axis.", "Only its likeliest places were calculated, so a lower one may have been missed. Only the nearest neighbours are listed, so longer bonds may be left out. HSE06 often makes so wide a gap too narrow, by a few tenths of an eV or, in the widest, by over 2 eV, so levels may lie further from one edge or both than is given, and one just inside the true gap may be missed. The edges' error also passes into the formation energies of charged states, and of those with a shallow or localised carrier.", "The remaining notes are on the crystal's structure and ground state.", "The gap in r²SCAN is typically 20 to 30% too narrow, by our tests."], "caution": "Some of these results are doubtful; see the notes after them.", "structure": {"cell": {"a": 6.87, "c": 6.776}, "sites": [["Sr", "2e", 0, 0, 0.25], ["Te", "2c", 0, 0.5, 0], ["Te", "4j", 0.436, 0.2169, 0], ["O", "4j", 0.119, 0.2453, 0], ["O", "4j", 0.3231, 0.9541, 0], ["O", "8k", 0.1852, 0.5901, 0.1947]], "relaxed_in": "r²SCAN", "starting_structure": "a measured one from the Crystallography Open Database"}, "values": {"host_band_gap_eV": 3.72, "stable_charges": [1, -1], "further_charges_may_be_stable": true, "transition_levels": [{"charges": "+1/-1", "above_valence_band_eV": 2.62, "below_conduction_band_eV": 1.11}], "formation_energy_with_fermi_level_at_valence_band_top_eV": {"+1": -1.3, "-1": 3.93}, "formation_energy_with_fermi_level_in_mid_gap_eV": 0.57, "growth_for_these_energies": {"favours_the_defect": "most", "chemical_potentials_from_elements_at_0_K_eV": {"H": -0.93}, "in_equilibrium_with": ["solid TeO₂ from the Materials Project", "solid H₂O from the Materials Project", "solid SrTe₂O₅ (structure by analogy)"]}}, "ground_state": {"method": "r²SCAN", "program": "our DFT code", "energy_above_hull_meV_per_atom": 0, "magnetic_order": "none"}, "notes_on_the_results": {"notes": ["Aligned by the mean electrostatic potential, HSE06's valence-band top lies 0.51 eV below r²SCAN's, and its conduction-band bottom 0.28 eV above r²SCAN's, whose gap is 2.93 eV with the supercell's settings. These values leave out spin–orbit coupling, which narrows the ground state's gap by 0.03 eV. Unless it is said below, a deep level stays put while those edges move, so its depth changes by that edge's shift.", "The level (+1/−1) is where those two charges cross, but the charge 0 may be stable between them, since the search for a trapped electron found only one that has at most a quarter of its orbital on any one atom, and whose depth this method can't give. Such a carrier can still be a small polaron that one atom shares with its neighbours. By r²SCAN or r²SCAN+rVV10, with the self-interaction taken out, most that we examined had over two thirds of their orbital on seven atoms. The charge of −1 may not be stable at all, since the state at a charge of 0 may lie lower.", "At a charge of +1, it has 1 O at 0.97 Å. At a charge of −1, it has 1 O at 0.99 Å.", "From H₂ gas at 1000 K and 1 bar, whatever else that would form, H⁺ costs −1.52 eV with the Fermi level at the valence-band top.", "In r²SCAN the lowest state at a charge of −1 came from the proton's own structure, and lies 0.03 eV below the best from the other starting structures. From +1 to that state the H stays bonded to O, and one Te–O bond lengthens from 1.92 to 2.43 Å.", "These further numbers aren't settled. A state at a charge of 0 isn't counted, since a carrier might trap itself more deeply. If it is counted, then by r²SCAN's own states, at +1, 0 and −1, the metastable (+1/0) lies 0.59 eV below the conduction-band bottom. At a charge of 0 the search for a trapped electron found one that is bound by 1.08 eV, but only 25% of it lies on its leading atom. The distortion that traps the electron costs 1.19 eV, so that its light would peak at 1.46 eV.", "H is bonded at −1 as it is at +1, so it isn't a hydride there, and the two electrons are on the host.", "H₂ and O₂ are taken as no richer than at 1000 K and 1 bar, and all else is at 0 K. Steam and hydrogen's other gaseous compounds are counted only as solids at 0 K, so in a crystal that hydrogen reduces easily the true formation energy is higher. With the Fermi level less than 1.30 eV above the valence-band top its energy is below zero, so it would form until it had pushed the Fermi level back."], "on_the_method": {"known_error": "This sort of defect wasn't checked systematically, but donors' levels deeper than 0.1 eV were 0.4 eV from measured ones on average, and anion vacancies' 0.6 eV; formation energies were 0.5 eV off for Schottky and Frenkel pairs, nearly all in halides, and a like calculation of neutral oxygen vacancies was 0.8 eV off."}}, "run_times": {"this_property": ["Our DFT code, r²SCAN single point (24 atoms, 36 k-points): 11 s on 4 vCPUs (Intel Xeon).", "Our DFT code, HSE06 single point with band energies (24 atoms, 36 k-points, bands at 1 k-point): 76 s on 16 vCPUs (AMD EPYC).", "Our DFT code, r²SCAN single point with band energies (24 atoms, 54 k-points, bands at 4 k-points): 13 s on 4 vCPUs (AMD EPYC).", "Our DFT code, r²SCAN DFPT Γ-point phonons, permittivity and Born charges with their ground state (24 atoms, 36 k-points, further k-points of its own for the field's response): 92 s on 16 vCPUs (AMD EPYC).", "pydefect, finite-size charge corrections, 25 runs: 2 to 4 s each on 4 vCPUs (AMD EPYC), summing to 67 s.", "Its runs, timed or not, include those on the perfect crystal, and any on an element, but not those behind its hull of competing phases."]}}